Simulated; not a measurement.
{"property": "how strain changes a hop's barrier", "host": "bcc W", "formula": "W", "defect": "Ni on a site of W paired with a vacancy of W", "symbol": "Ni_W–v_W", "method": "Plane-wave PAW DFT, in a supercell of 128 sites with 4×4×4 k-points, Methfessel–Paxton smearing of 0.2 eV and the defect's own symmetry, at 0 K and without vibrations, dispersion or spin–orbit coupling. The starts are the lowest form and the highest saddle of the lowest path for long-range travel that a search with elastic bands had found in r²SCAN, without strain and with an older build. That path keeps the vacancy within 4.5 Å of the guest. PBEsol relaxed the atoms to 0.005 eV/Å without strain, and to 0.01 at each strain of the series. The saddle, to twice those forces, came from a minimum-mode search on 2×2×2 k-points that tested its curvature and order once but not its ends, and was mostly followed by relaxations across that mode and our own Newton steps along it. r²SCAN and RPBE each moved the atoms again, without strain. Each method has its own lattice and elastic constants, and its cutoff's middle is 390 eV in PBEsol, 570 eV in r²SCAN and 390 eV in RPBE. Each relaxed cell was searched for lower electronic states of that symmetry. A strained one starts from the unstrained structure and magnetic order, so another form may come lower under strain. Dipoles come from the stress less the perfect supercell's, averaged over the defect's own symmetry.", "known_error": "This kind missed its check against measurements. The main methods missed five measured migration volumes, all small and four of them in metals, by 93% of their mean size on average, and one in its sign. PBEsol came within 15% on average of ten activation volumes of diffusion in Cu, Ag, Au and Al, but those are mostly the vacancy's formation. Five interstitials' anisotropies at rest in bcc metals came within 4% on average, though four were measured only as one range. No compound or saddle's anisotropy was checked. The k-mesh suits the barrier and the migration volume, in which its error mostly cancels, but is coarse for each state's own relaxation volume and dipole. ", "definitions": "Strain and stress are positive in tension. The conventional cell's a lies along x and its b in the plane of x and y, and tensors are listed as xx, yy, zz, yz, xz and xy. The elastic dipole is minus the formation energy's slope in the strain, with the atoms' chemical potentials fixed. The relaxation volume is that energy's slope in the pressure, where 1 Å³ is 6.24 meV/GPa. It's the crystal's change of volume at a fixed number of sites. An atom's listed neighbours are only its nearest, and may leave out bonds that are over about a tenth longer. So these volumes and the series leave out the new site that a vacancy's atom may take elsewhere, which its formation volume and enthalpy would include. The barrier is the saddle's energy over the lowest form's, which needn't lie beside it, and leaves out the defect's formation. The migration dipole is the saddle's less the mean over the lowest form's orientations, and a positive migration volume means that pressure raises the barrier. Under biaxial strain the crystal is a film on the named plane with a free face, and under uniaxial stress a bar along the named direction with free sides, both by linear elasticity. Slopes are for the printed orientation under each equivalent plane or direction. The series takes at each sign the one that lowers the energy most, as if the defect could turn, and does so for the form and the saddle separately, so it gives the easiest copy of this hop, which needn't be enough for long-range travel. The barrier's slopes hold only while a strain splits the lowest form's orientations by less than kT.", "notes": [], "host_crystal": {"space_group": "Im-3m", "a_b_c_Å": {"PBEsol": [3.154, 3.154, 3.154], "r²SCAN": [3.169, 3.169, 3.169], "RPBE": [3.197, 3.197, 3.197]}, "volume_per_atom_Å3": {"PBEsol": 15.69, "r²SCAN": 15.91, "RPBE": 16.34}, "bulk_modulus_GPa": {"PBEsol": 322, "r²SCAN": 319, "RPBE": 293}, "elastic_constants_in_PBEsol_GPa": {"C11": 549, "C12": 209, "C44": 149}}, "lowest_form": {"structure_in_PBEsol": {"point_group_within_0.04_Å": "3m", "in_words": "One Ni has 7 W at 2.69 to 2.79 Å, and lies on a site of W, which in the perfect crystal has 8 neighbours at a mean 2.73 Å. A site of W, which in the perfect crystal has 8 neighbours at a mean 2.73 Å, is empty, with 1 Ni at 2.65 Å and 7 W at 2.66 to 2.70 Å from its middle.", "nearest_atoms_Å": ["Ni -0.77 -0.77 0.77", "W 2.28 -0.78 0.78", "W -0.78 2.28 0.78", "W -0.78 -0.78 -2.28", "W 2.32 -0.80 -2.32", "W -2.37 0.76 -0.76", "W 0.76 0.76 2.37", "W 2.32 2.32 0.80", "W 2.33 2.33 -2.33", "W 0.76 -2.37 -0.76", "W -0.80 2.32 -2.32", "W -2.37 -2.37 -0.76", "W 0.76 -2.37 2.37", "W -2.37 0.76 2.37", "W -2.38 -2.38 2.38"]}, "Bader_charges_and_volumes_in_PBEsol": "Ni -0.33 e and 13.4 Å³", "elastic_dipole_eV": {"PBEsol": [-19.3, -19.3, -19.3, 0.1, 0.1, -0.1], "r²SCAN": [-19.2, -19.2, -19.2, 0.0, 0.0, 0.0], "RPBE": [-16.9, -16.9, -16.9, 0.1, 0.1, -0.1]}, "relaxation_volume_Å3": {"PBEsol": -9.6, "r²SCAN": -9.6, "RPBE": -9.3}}, "saddle": {"structure_in_PBEsol": {"point_group_within_0.04_Å": "m", "in_words": "One Ni has 8 W at 2.58 to 2.81 Å, and lies on a site of W, which in the perfect crystal has 8 neighbours at a mean 2.73 Å. A site of W, which in the perfect crystal has 8 neighbours at a mean 2.73 Å, is empty, with 1 W at 1.64 Å, 6 W at 2.63 to 2.74 Å and 1 Ni at 2.65 Å from its middle. The host's other largest moves are W by 1.10 Å.", "nearest_atoms_Å": ["Ni -0.81 -0.74 0.74", "W 1.67 -0.24 0.24", "W -2.34 0.74 -0.74", "W -0.72 2.22 0.81", "W -0.72 -0.81 -2.22", "W 2.36 2.27 -2.27", "W -2.33 -2.41 -0.73", "W -2.33 0.73 2.41", "W -0.76 2.30 -2.30", "W 2.39 -0.85 -2.31", "W 2.39 2.31 0.85", "W 0.80 -2.34 2.34", "W 0.78 0.75 2.48", "W 0.78 -2.48 -0.75", "W -2.33 -2.41 2.41"]}, "Bader_charges_and_volumes_in_PBEsol": "Ni -0.40 e and 12.7 Å³", "elastic_dipole_eV": {"PBEsol": [-18.4, -19.7, -19.7, 2.6, -2.1, 2.1], "r²SCAN": [-18.1, -19.5, -19.5, 2.7, -2.2, 2.2], "RPBE": [-15.9, -17.0, -17.0, 2.4, -2.0, 2.0]}, "relaxation_volume_Å3": {"PBEsol": -9.6, "r²SCAN": -9.5, "RPBE": -9.1}}, "hop": {"largest_moves_between_its_ends": "W by (-1.5, 1.5, -1.5) Å", "barrier_eV": {"PBEsol": 1.59, "r²SCAN": 1.77, "RPBE": 1.58}, "migration_dipole_eV": {"PBEsol": [0.8, -0.4, -0.4, 2.6, -2.1, 2.1], "r²SCAN": [1.1, -0.3, -0.3, 2.7, -2.2, 2.2], "RPBE": [1.0, -0.1, -0.1, 2.4, -2.0, 2.0]}, "migration_volume_Å3": {"PBEsol": 0.0, "r²SCAN": 0.1, "RPBE": 0.1}, "slopes_of_the_barrier": {"meV_per_%_of_biaxial_strain": {"(1 1 0), (1 0 -1)": {"PBEsol": 43, "r²SCAN": 42, "RPBE": 37}, "(1 -1 0), (1 0 1)": {"PBEsol": -35, "r²SCAN": -37, "RPBE": -36}, "(0 1 -1)": {"PBEsol": -55, "r²SCAN": -59, "RPBE": -54}, "(0 1 1)": {"PBEsol": 40, "r²SCAN": 38, "RPBE": 34}}, "meV_per_%_of_strain_under_uniaxial_stress": {"[1 0 0]": {"PBEsol": -11, "r²SCAN": -12, "RPBE": -11}, "[0 1 0], [0 0 1]": {"PBEsol": 6, "r²SCAN": 5, "RPBE": 4}}}, "classical_rates_with_an_assumed_prefactor_of_1e13_per_s": {"at_400_°C": {"log10_of_hops_per_s": {"PBEsol": 1.1, "r²SCAN": -0.3, "RPBE": 1.2}, "factor_at_1_GPa_of_pressure": {"PBEsol": 1.0, "r²SCAN": 0.99, "RPBE": 0.98}, "range_of_the_methods_in_decades": 1.5}}}, "agreement_of_the_methods": "Each of the defect's volumes and slopes has 3 methods. Of the 7 that aren't close to zero, they agree on every sign, and their range is a median 8% of the largest size.", "series_in_PBEsol": {"hydrostatic_pressure": {"volume_change_%": [-1.5, 0.0, 1.5], "pressure_GPa": [5.0, 0.0, -4.67], "lowest_form": {"mean_distance_from_Ni_to_its_7_nearest_W_Å": [2.709, 2.723, 2.736], "mean_distance_from_an_empty_site_of_W_to_its_neighbours_Å": [2.658, 2.678, 2.698]}, "saddle": {"mean_distance_from_Ni_to_its_8_nearest_W_Å": [2.699, 2.714, 2.73], "mean_distance_from_an_empty_site_of_W_to_its_neighbours_Å": [2.533, 2.548, 2.563]}, "barrier_eV": [1.587, 1.588, 1.588]}, "biaxial_strain_on_(1 1 0)_unless_another_is_named": {"strain_%": [-2.0, -1.0, 0.0, 1.0, 2.0], "stress_GPa": [-12.59, -5.97, 0.0, 5.35, 10.14], "volume_change_per_unit_strain": 1.17, "lowest_form": {"plane": ["(1 -1 0)", "(1 -1 0)", null, "(1 1 0)", "(1 1 0)"], "mean_distance_from_Ni_to_its_7_nearest_W_Å": [2.71, 2.716, 2.723, 2.737, 2.753], "mean_distance_from_an_empty_site_of_W_to_its_neighbours_Å": [2.644, 2.661, 2.678, 2.692, 2.705]}, "saddle": {"plane": ["(1 1 0)", "(1 1 0)", null, "(0 1 -1)", "(0 1 -1)"], "mean_distance_from_Ni_to_its_8_nearest_W_Å": [2.689, 2.701, 2.714, 2.727, 2.74], "mean_distance_from_an_empty_site_of_W_to_its_neighbours_Å": [2.524, 2.536, 2.548, 2.56, 2.573]}, "barrier_eV": [1.479, 1.54, 1.588, 1.532, 1.476]}, "uniaxial_stress_along_[1 0 0]_unless_another_is_named": {"strain_%": [-1.0, 0.0, 1.0], "stress_GPa": [-4.45, 0.0, 4.21], "volume_change_per_unit_strain": 0.45, "lowest_form": {"mean_distance_from_Ni_to_its_7_nearest_W_Å": [2.719, 2.723, 2.727], "mean_distance_from_an_empty_site_of_W_to_its_neighbours_Å": [2.672, 2.678, 2.683]}, "saddle": {"direction": ["[0 1 0]", null, "[1 0 0]"], "mean_distance_from_Ni_to_its_8_nearest_W_Å": [2.711, 2.714, 2.721], "mean_distance_from_an_empty_site_of_W_to_its_neighbours_Å": [2.543, 2.548, 2.552]}, "barrier_eV": [1.575, 1.588, 1.574]}}, "run_times": ["PBEsol relaxation and search for lower states of the perfect supercell, in the DFT code (128 atoms): 61 s on 32 vCPUs (AMD EPYC).", "PBEsol relaxation and search for lower states, in the DFT code (127 atoms): 413 s on 32 vCPUs (AMD EPYC).", "PBEsol relaxations and searches for lower states under strain of the perfect supercell, in the DFT code, 6 runs (128 atoms): 158 to 663 s each on 32 vCPUs (AMD EPYC, Intel Xeon).", "PBEsol relaxations and searches for lower states under strain, in the DFT code, 3 runs (127 atoms): 1,224 to 3,973 s each on 32 vCPUs (AMD EPYC, Intel Xeon).", "PBEsol saddle search, in the DFT code (127 atoms): 1,405 s on 32 vCPUs (AMD EPYC 9755).", "PBEsol saddle search and search for lower states, in the DFT code (127 atoms): 1,166 s on 32 vCPUs (Intel Xeon).", "PBEsol saddle searches and searches for lower states under strain, in the DFT code, 3 runs (127 atoms): 2,802 to 8,536 s each on 32 vCPUs (AMD EPYC, AMD EPYC 9755, Intel Xeon).", "PBEsol saddle searches and searches for lower states under strain, in the DFT code, in which at least one calculation stopped for want of memory (127 atoms): 813 s on 32 vCPUs (AMD EPYC 9755).", "r²SCAN relaxation and search for lower states of the perfect supercell, in the DFT code (128 atoms): 129 s on 32 vCPUs (AMD EPYC).", "r²SCAN relaxation and search for lower states, in the DFT code (127 atoms): 2,106 s on 32 vCPUs (Intel Xeon).", "r²SCAN saddle search and search for lower states, in the DFT code (127 atoms): 6,163 s on 32 vCPUs (Intel Xeon).", "RPBE relaxation and search for lower states of the perfect supercell, in the DFT code (128 atoms): 65 s on 32 vCPUs (AMD EPYC).", "RPBE relaxation and search for lower states, in the DFT code (127 atoms): 795 s on 32 vCPUs (Intel Xeon).", "RPBE saddle search and search for lower states, in the DFT code (127 atoms): 843 s on 32 vCPUs (Intel Xeon)."]}